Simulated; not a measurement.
{"formula": "SiO2", "space_group": "Cmcm", "property": "Bader charges", "method": {"name": "r²SCAN, with Bader's analysis of the density", "program": "our DFT code", "known_error": "In our tests on over 100 crystals, our DFT code's and VASP's mean charges of an element differed by 0.01 e in the median, and by about 0.3 e at most, in perchlorates, where our DFT code's match a calculation with all the electrons."}, "notes": ["A Bader charge is not an oxidation state: in a salt it's usually smaller, and in an alloy it also counts how the atoms share the space.", "Our own script averages the atoms' charges, and gives any maximum of the density on a bond between two like atoms of a non-metal or metalloid to those atoms.", "The remaining notes are on the crystal's structure and ground state.", "The gap in r²SCAN is typically 20 to 30% too narrow, by our tests."], "caution": "The crystal's structure or ground state is in some doubt; see the notes after the results.", "values": {"mean_charges_e": {"Si": 3.38, "O": -1.69}, "mean_basin_volumes_Å3": {"Si": 2.7, "O": 18.7}}, "structure": {"cell": {"a": 14.033, "b": 17.789, "c": 5.235}, "sites": [["Si", "4c", 0, 0.1221, 0.25], ["Si", "4c", 0, 0.7731, 0.25], ["Si", "8g", 0.2044, 0.0483, 0.25], ["Si", "8g", 0.2063, 0.7108, 0.25], ["O", "8d", 0.25, 0.25, 0], ["O", "8e", 0.2296, 0, 0], ["O", "8f", 0, 0.1743, 0.5002], ["O", "8g", 0.0923, 0.7197, 0.25], ["O", "8g", 0.0925, 0.0689, 0.25], ["O", "8g", 0.2312, 0.6229, 0.25]], "relaxed_in": "r²SCAN", "starting_structure": "a calculated one from the Materials Project"}, "ground_state": {"method": "r²SCAN", "program": "our DFT code", "energy_above_hull_meV_per_atom": 20, "magnetic_order": "none"}, "notes_on_the_results": {"notes": ["The basins leave out 26% of the cell, where the density is under 0.001 electrons per bohr³.", "The remaining notes are on the crystal's structure and ground state.", "The crystal lies 20 meV per atom above another structure of this formula, a measured one (COD 9005017) in space group P3_221."]}, "run_times": {"this_property": ["Our DFT code, r²SCAN single point with Bader charges (36 atoms, 72 k-points): 21 s on 16 vCPUs (AMD EPYC)."]}}